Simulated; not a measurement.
{"formula": "ThO2", "space_group": "Fm-3m", "property": "the elastic constants, and the bulk, shear and Young's moduli", "method": {"name": "small strains, starting from the crystal as relaxed in r²SCAN", "program": "our DFT code", "run_in": "r²SCAN", "as_run": ["Our DFT code strained the relaxed crystal, in r²SCAN."], "in_general": "The cell is strained slightly along each independent direction, its atoms are relaxed, and the elastic constants are read from the stresses, in the ground state's own method and magnetic order. The moduli are Hill's means for a dense polycrystal at 0 K. They say how a perfect crystal gives at first, and nothing of when it yields or breaks. Our DFT code, VASP or ABINIT gives the forces and stresses, and our own scripts fit the constants to them. Outside our DFT code they also relax the atoms, and they correct VASP's stress for its cutoff."}, "notes": ["Our DFT code strained the relaxed crystal, in r²SCAN."], "structure": {"cell": {"a": 5.602}, "sites": [["Th", "4a", 0, 0, 0], ["O", "8c", 0.25, 0.25, 0.25]], "relaxed_in": "r²SCAN", "starting_structure": "a measured one from the Crystallography Open Database"}, "values": {"bulk_modulus_in_GPa": 200, "shear_modulus_in_GPa": 94, "Young's_modulus_in_GPa": 244}, "notes_on_the_results": {"notes": ["Elastic constants in GPa (atoms relaxed under strains of about 1%): C₁₁ = 372, C₁₂ = 114, C₄₄ = 75.9.", "A polycrystal, by Hill's mean: bulk modulus 200 GPa, shear modulus 93.9 GPa, Young's modulus 244 GPa, Poisson's ratio 0.30."]}, "run_times": {"this_calculation": ["Our DFT code, r²SCAN relaxation in a fixed cell for the elastic constants, 2 runs (3 atoms, 432 k-points, 3 steps): 5 to 9 s each on 4 vCPUs."]}}